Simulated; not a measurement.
{"series": "Core levels after adsorption of O3 on the close-packed faces of bare metals", "what_changes": "the metal", "about": "These values are gathered from the members' own records, and the series may have further members that aren't given here. A pair of members is compared in the methods that have both. The methods disagree on it if two put it in opposite orders, each by more than any stated margin, and it's otherwise too close to tell if one is within that margin. Signs are counted likewise. A percentage is null where the mean size is within the margin. Agreement between methods doesn't show that they're right.", "quantities": [{"quantity": "O 1s binding energy from the Fermi level, in eV", "methods_and_checks": ["Plane-wave PAW DFT in VASP 6.6.1, as the difference of total energies with and without a core hole, corrected on a surface for the hole's periodic images. Each functional takes the same structure, which r²SCAN+rVV10 in our DFT code relaxed, mostly from a learned potential's proposal. Each element's binding energies are tied to one measured line, so the functionals' agreement on their size shows little, and it's their changes between members that test them. The runs have a frozen core, and on our test molecules r²SCAN's 2p shifts of Al, Si, P and S were on average 6 to 7% larger than all-electron PySCF's, by up to 0.6 eV, and some metals' were off by as large a share or more. A small shift whose initial- and final-state parts nearly cancel can be off by a larger one. A member with unlike atoms of an element gives the sort that its note names. Unless the quantity names an element, that atom can be of another element from one member to the next, as the one that binds comes first. Outside metals each face has its own zero, its vacuum level, so a change of binding energy between faces includes that of their potentials, and spectra wouldn't show it as it stands. Members can differ in their site and coverage, and their own records have the known errors."], "members": [{"member": "bare Al(111)", "note": "1s of O in O3, bonded to 2 O, and to Al of the surface; its sort is unchecked against measurements", "r²SCAN": 533.46, "RPBE": 533.35, "PBEsol": 533.5}, {"member": "bare Co(0001)", "note": "1s of O in O3, bonded to O, and to Co of the surface", "r²SCAN": 530.61, "RPBE": 530.62, "PBEsol": 530.81}, {"member": "bare Cu(111)", "note": "1s of O in O3, bonded to O, and to 2 Cu of the surface", "r²SCAN": 530.72, "RPBE": 530.76, "PBEsol": 530.96}, {"member": "bare Rh(111)", "note": "1s of O in O3, bonded to O, and to Rh of the surface", "r²SCAN": 530.44, "RPBE": 530.47, "PBEsol": 530.63}, {"member": "bare Ir(111)", "note": "1s of O in O3, bonded to O, and to Ir of the surface", "r²SCAN": 530.56, "RPBE": 530.6, "PBEsol": 530.76}]}, {"quantity": "shift from free O3's O bonded to 2 O, in eV", "methods_and_checks": ["Plane-wave PAW DFT in VASP 6.6.1, as the difference of total energies with and without a core hole, corrected on a surface for the hole's periodic images. Each functional takes the same structure, which r²SCAN+rVV10 in our DFT code relaxed, mostly from a learned potential's proposal. Each element's binding energies are tied to one measured line, so the functionals' agreement on their size shows little, and it's their changes between members that test them. The runs have a frozen core, and on our test molecules r²SCAN's 2p shifts of Al, Si, P and S were on average 6 to 7% larger than all-electron PySCF's, by up to 0.6 eV, and some metals' were off by as large a share or more. A small shift whose initial- and final-state parts nearly cancel can be off by a larger one. A member with unlike atoms of an element gives the sort that its note names. Unless the quantity names an element, that atom can be of another element from one member to the next, as the one that binds comes first. Outside metals each face has its own zero, its vacuum level, so a change of binding energy between faces includes that of their potentials, and spectra wouldn't show it as it stands. Members can differ in their site and coverage, and their own records have the known errors."], "members": [{"member": "bare Al(111)", "note": "1s of O in O3, bonded to 2 O, and to Al of the surface; counted from free O3's O bonded to 2 O; its sort is unchecked against measurements", "r²SCAN": -9.76, "RPBE": -9.71, "PBEsol": -9.65}, {"member": "bare Co(0001)", "note": "1s of O in O3, bonded to 2 O; counted from free O3's O bonded to 2 O", "r²SCAN": -9.69, "RPBE": -9.6, "PBEsol": -9.34}, {"member": "bare Cu(111)", "note": "1s of O in O3, bonded to 2 O; counted from free O3's O bonded to 2 O", "r²SCAN": -10.23, "RPBE": -10.2, "PBEsol": -9.98}, {"member": "bare Rh(111)", "note": "1s of O in O3, bonded to 2 O, and to Rh of the surface; counted from free O3's O bonded to 2 O", "r²SCAN": -9.2, "RPBE": -9.07, "PBEsol": -8.8}, {"member": "bare Ir(111)", "note": "1s of O in O3, bonded to 2 O, and to Ir of the surface; counted from free O3's O bonded to 2 O", "r²SCAN": -8.96, "RPBE": -8.88, "PBEsol": -8.64}], "agreement": {"margin": 0.1, "all methods": {"on_each_member's_sign": {"agree": 5, "disagree": 0}, "on_each_pair's_order": {"agree": 9, "disagree": 0, "too_close_to_tell": 1}}, "RPBE against r²SCAN": {"on_each_member's_sign": {"agree": 5, "disagree": 0}, "on_each_pair's_order": {"agree": 9, "disagree": 0, "too_close_to_tell": 1}, "mean_difference": 0.076, "mean_absolute_difference_as_percent_of_the_mean_size": 0.8, "mean_absolute_difference_in_changes_between_members_as_percent_of_their_mean_size": 7.7}, "PBEsol against r²SCAN": {"on_each_member's_sign": {"agree": 5, "disagree": 0}, "on_each_pair's_order": {"agree": 9, "disagree": 0, "too_close_to_tell": 1}, "mean_difference": 0.286, "mean_absolute_difference_as_percent_of_the_mean_size": 3.0, "mean_absolute_difference_in_changes_between_members_as_percent_of_their_mean_size": 21.9}}}, {"quantity": "shift from free O3's O bonded to O, in eV", "methods_and_checks": ["Plane-wave PAW DFT in VASP 6.6.1, as the difference of total energies with and without a core hole, corrected on a surface for the hole's periodic images. Each functional takes the same structure, which r²SCAN+rVV10 in our DFT code relaxed, mostly from a learned potential's proposal. Each element's binding energies are tied to one measured line, so the functionals' agreement on their size shows little, and it's their changes between members that test them. The runs have a frozen core, and on our test molecules r²SCAN's 2p shifts of Al, Si, P and S were on average 6 to 7% larger than all-electron PySCF's, by up to 0.6 eV, and some metals' were off by as large a share or more. A small shift whose initial- and final-state parts nearly cancel can be off by a larger one. A member with unlike atoms of an element gives the sort that its note names. Unless the quantity names an element, that atom can be of another element from one member to the next, as the one that binds comes first. Outside metals each face has its own zero, its vacuum level, so a change of binding energy between faces includes that of their potentials, and spectra wouldn't show it as it stands. Members can differ in their site and coverage, and their own records have the known errors."], "members": [{"member": "bare Al(111)", "note": "1s of O in O3, bonded to O, and to Al of the surface; counted from free O3's O bonded to O; its sort is unchecked against measurements", "r²SCAN": -6.89, "RPBE": -6.9, "PBEsol": -6.81}, {"member": "bare Co(0001)", "note": "1s of O in O3, bonded to O, and to Co of the surface; counted from free O3's O bonded to O", "r²SCAN": -6.13, "RPBE": -6.17, "PBEsol": -5.86}, {"member": "bare Cu(111)", "note": "1s of O in O3, bonded to O, and to 2 Cu of the surface; counted from free O3's O bonded to O", "r²SCAN": -6.18, "RPBE": -6.2, "PBEsol": -5.89}, {"member": "bare Rh(111)", "note": "1s of O in O3, bonded to O, and to Rh of the surface; counted from free O3's O bonded to O", "r²SCAN": -6.17, "RPBE": -6.14, "PBEsol": -5.85}, {"member": "bare Ir(111)", "note": "1s of O in O3, bonded to O, and to Ir of the surface; counted from free O3's O bonded to O", "r²SCAN": -5.62, "RPBE": -5.62, "PBEsol": -5.37}], "agreement": {"margin": 0.1, "all methods": {"on_each_member's_sign": {"agree": 5, "disagree": 0}, "on_each_pair's_order": {"agree": 7, "disagree": 0, "too_close_to_tell": 3}}, "RPBE against r²SCAN": {"on_each_member's_sign": {"agree": 5, "disagree": 0}, "on_each_pair's_order": {"agree": 7, "disagree": 0, "too_close_to_tell": 3}, "mean_difference": -0.008, "mean_absolute_difference_as_percent_of_the_mean_size": 0.3, "mean_absolute_difference_in_changes_between_members_as_percent_of_their_mean_size": 6.2}, "PBEsol against r²SCAN": {"on_each_member's_sign": {"agree": 5, "disagree": 0}, "on_each_pair's_order": {"agree": 7, "disagree": 0, "too_close_to_tell": 3}, "mean_difference": 0.242, "mean_absolute_difference_as_percent_of_the_mean_size": 3.9, "mean_absolute_difference_in_changes_between_members_as_percent_of_their_mean_size": 20.1}}}, {"quantity": "shift from the substrate's own line, of a surface atom that the species has changed, in eV", "methods_and_checks": ["Plane-wave PAW DFT in VASP 6.6.1, as the difference of total energies with and without a core hole, corrected on a surface for the hole's periodic images. Each functional takes the same structure, which r²SCAN+rVV10 in our DFT code relaxed, mostly from a learned potential's proposal. Each element's binding energies are tied to one measured line, so the functionals' agreement on their size shows little, and it's their changes between members that test them. The runs have a frozen core, and on our test molecules r²SCAN's 2p shifts of Al, Si, P and S were on average 6 to 7% larger than all-electron PySCF's, by up to 0.6 eV, and some metals' were off by as large a share or more. A small shift whose initial- and final-state parts nearly cancel can be off by a larger one. A member with unlike atoms of an element gives the sort that its note names. Unless the quantity names an element, that atom can be of another element from one member to the next, as the one that binds comes first. Outside metals each face has its own zero, its vacuum level, so a change of binding energy between faces includes that of their potentials, and spectra wouldn't show it as it stands. Members can differ in their site and coverage, and their own records have the known errors."], "members": [{"member": "bare Al(111)", "note": "2p3/2 of surface Al bonded to 9 Al, and to O of the species; its sort is unchecked against measurements", "r²SCAN": 0.17, "RPBE": 0.19, "PBEsol": 0.18}, {"member": "bare Co(0001)", "note": "2p3/2 of surface Co bonded to 9 Co, and to O of the species; its own record has a doubt", "r²SCAN": 0.16, "RPBE": 0.08, "PBEsol": 0.06}, {"member": "bare Cu(111)", "note": "2p3/2 of surface Cu bonded to 9 Cu, and to O of the species", "r²SCAN": -0.42, "RPBE": -0.41, "PBEsol": -0.41}, {"member": "bare Rh(111)", "note": "3d5/2 of surface Rh bonded to 9 Rh, and to O of the species", "r²SCAN": 0.07, "RPBE": 0.04, "PBEsol": 0.04}, {"member": "bare Ir(111)", "note": "4f7/2 of surface Ir bonded to 9 Ir, and to O of the species", "r²SCAN": 0.01, "RPBE": 0.01, "PBEsol": 0.02}], "agreement": {"margin": 0.1, "all methods": {"on_each_member's_sign": {"agree": 2, "disagree": 0, "too_close_to_tell": 3}, "on_each_pair's_order": {"agree": 5, "disagree": 0, "too_close_to_tell": 5}}, "RPBE against r²SCAN": {"on_each_member's_sign": {"agree": 2, "disagree": 0, "too_close_to_tell": 3}, "on_each_pair's_order": {"agree": 5, "disagree": 0, "too_close_to_tell": 5}, "mean_difference": -0.016, "mean_absolute_difference_as_percent_of_the_mean_size": 16.9, "mean_absolute_difference_in_changes_between_members_as_percent_of_their_mean_size": 18.0}, "PBEsol against r²SCAN": {"on_each_member's_sign": {"agree": 2, "disagree": 0, "too_close_to_tell": 3}, "on_each_pair's_order": {"agree": 5, "disagree": 0, "too_close_to_tell": 5}, "mean_difference": -0.02, "mean_absolute_difference_as_percent_of_the_mean_size": 19.3, "mean_absolute_difference_in_changes_between_members_as_percent_of_their_mean_size": 19.5}}}]}